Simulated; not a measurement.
{"formula": "Na3Pu2SbTe6", "space_group": "C2/m", "property": "refractive index and optical absorption", "method": {"name": "r²SCAN+rVV10 by independent particles, moved to HSE06's gap, without excitons, local fields, phonons or spin–orbit coupling", "program": "dft", "known_error": "We have no test on magnets, and in our tests on 54 other crystals with direct gaps over 1.2 eV, it missed the refractive index measured below the gap by 3% on average."}, "notes": ["Spin–orbit coupling, which is left out, splits a partly filled f shell, and may change the gap and this spectrum markedly.", "The onsets share the error of HSE06's gap. We have no test on such magnets, and in our tests on four magnetic dioxides of actinides HSE06 missed the measured gap by 0.3 eV on average.", "The remaining notes are on the crystal's structure and ground state.", "A partly filled 5f shell has several states in r²SCAN, and a calculation can end in one that is up to 0.1 eV per atom above the lowest, with another gap and another ranking of the magnetic orders.", "Spin–orbit coupling, which is left out, splits the 5f bands of plutonium, and may change the band gap markedly.", "With moments on an open 5f shell, the gap in r²SCAN+rVV10 was typically one to two thirds of HSE06's in our tests, both without spin–orbit coupling, which may narrow them.", "r²SCAN+rVV10 can choose the wrong magnetic order, or give one to a crystal that really has none."], "caution": "Some of these results are doubtful; see the notes after them.", "structure": {"cell": {"a": 7.773, "b": 13.451, "c": 7.801, "beta": 109.34}, "sites": [["Na", "2a", 0, 0, 0], ["Na", "4g", 0, 0.3349, 0], ["Pu", "4h", 0, 0.1668, 0.5], ["Sb", "2d", 0, 0.5, 0.5], ["Te", "4i", 0.2517, 0, 0.7363], ["Te", "8j", 0.243, 0.3366, 0.7376]], "relaxed_in": "r²SCAN+rVV10", "starting_structure": "a calculated one from the Alexandria database"}, "values": {"refractive_index_at_long_wavelengths": 2.79, "electronic_permittivity": 7.81, "refractive_index_at_589_nm": 3.31, "refractive_index_at_589_nm_by_polarisation": {"perpendicular to the ab plane": 2.87, "along a": 3.49, "along b": 3.54}, "birefringence_at_long_wavelengths": 0.276, "birefringence_at_589_nm": 0.664, "abbe_number": null, "onset_of_direct_absorption_at_1_per_μm_eV": 2.06, "onset_above_band_gap_eV": 0.17, "onset_of_direct_absorption_at_10_per_μm_eV": 2.31, "direct_absorption_at_589_nm_per_μm": 1.6, "efficiency_of_an_ideal_solar_cell_0.5_μm_thick_by_direct_absorption_percent": 19.6}, "ground_state": {"method": "r²SCAN+rVV10", "program": "dft", "energy_above_hull_meV_per_atom": 2, "magnetic_order": "ferrimagnetic"}, "notes_on_the_results": {"notes": ["Every transition is moved up by 1.21 eV, which makes the least direct gap 2.00 eV, as in HSE06. The band gap in HSE06 is 1.90 eV, and without phonons nothing is absorbed between the two.", "The transition across r²SCAN+rVV10's least direct gap is forbidden or nearly so: its Kane energy 2|p|²/m is under 0.01 eV. The first transition at that point whose mean Kane energy is 1 eV or more lies 1.10 eV higher.", "Some polarisation reaches 1 per μm at 2.03 eV, and at 2.20 eV all of them do, a spread of 0.17 eV. The first polarisation lies along b and the last nearly perpendicular to the ab plane, 90° apart.", "Up to 9 eV, the mean ε₂, smoothed by 0.1 eV, has peaks of 2.4 at 2.4 eV, 15 at 4.4 eV and 7.0 at 7.1 eV.", "Light of 589 nm lies above the direct gap, so the index there is the real part of a complex one, which we haven't tested and which can change fast with the wavelength. The mean index rises by 0.0795 from 656 to 486 nm, for an Abbe number of 29.2, which doesn't count, since the crystal absorbs at or near those wavelengths.", "Sunlight (AM1.5G) offers 17.1 mA/cm² above the band gap of 1.90 eV, of which a film 500 nm thick on a mirror, with no reflection at its front, absorbs 13.4 by direct transitions. With only the radiative loss of a perfect absorber with that gap, a film's efficiency would be 19.6%. That is as uncertain as the absorption near the edge.", "The shift exceeds the gap that it corrects, so the strength of the absorption near the edge is uncertain. Where that absorption is strong, the index is uncertain too, even at long wavelengths. In a magnet one shift for all transitions is crude, and those within an ion's own shell, which colour many such crystals, are missing. Its magnetic order, with its orbitals, has less symmetry than the given structure, and so adds to any difference between polarisations. Domains, or warmth, would average that part out. With Pu, spin–orbit coupling could lower the edge by anything from almost nothing to about 1.2 eV, and no value from this spectrum is corrected for that. If p, d or f levels of Pu, Sb and Te form a band edge, spin–orbit coupling mixes them, which can brighten a weak or forbidden transition, though not one that parity forbids, and can shrink the spread between polarisations. r²SCAN+rVV10 misplaces the f levels of Pu, so the transitions from or to them are unreliable.", "The remaining notes are on the crystal's structure and ground state.", "The ground state's moments on plutonium are the spins alone, without the orbital moments that spin–orbit coupling brings. The real moments on plutonium, and their order, may be quite different, or they may vanish.", "Its opposed Pu moments are equal, as in an antiferromagnet, and it counts as ferrimagnetic only because the cell that was calculated lacks the symmetry that relates their sites in the structure that is given.", "In its magnetic order, a distortion shifts atoms by up to 0.03 Å, which is averaged out in the structure that is given."]}, "run_times": {"this_property": ["HSE06 single point with band energies, 2 runs (48 atoms, 9 k-points, bands at 3 k-points, spin-polarised): 5.0 to 5.9 h each on 32 vCPUs (Intel Xeon).", "PBEsol+U single point (48 atoms, 4 k-points, spin-polarised): 30 min on 16 vCPUs (Intel Xeon).", "PBEsol+U search for the lowest filling of the orbitals, with its SCF unconverged (48 atoms, 4 k-points, spin-polarised, light settings): 21 min on 4 vCPUs (Intel Xeon).", "r²SCAN+rVV10 single point with independent-particle optics, with its SCF unconverged, 3 runs (48 atoms, 36 k-points, spin-polarised): from 18 min (1 k-point for the optics, 173 empty bands) to 1.7 h (360 empty bands) on 16 vCPUs, summing to 2.4 h.", "r²SCAN+rVV10 single point with independent-particle optics, 2 runs (48 atoms, 36 k-points, spin-polarised): 75 min (1 k-point for the optics, 173 empty bands) and 6.3 h (360 empty bands, k·p interpolation between the k-points) on 32 vCPUs (Intel Xeon).", "Together these used 639 vCPU-hours."]}}